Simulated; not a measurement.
{"capacitor": "A film of wurtzite Ga₀.₆₇Sc₀.₃₃N (0001), 8 cation planes thick, at the polar bulk's lattice, between B-ended TiB₂(0001) electrodes", "model": "It's a periodic stack at 0 K, which starts as one domain with abrupt, coherent interfaces, though the search may move their outermost anions. One slab of the electrode joins the film's top to the next image's bottom, which shorts the capacitor. The cell's area is 28.4 Å², each plane has 3 of the film's cations, and the electrodes are strained onto it. The alloy is one ordered arrangement, with the same composition in every layer, and its rarer cations in zigzag chains of neighbours across the film, so its gap can differ from a random alloy's. Unless a change is named, the film starts stoichiometric, in whole bilayers. Polarisation is counted from the flat, layered form's, so it points to the metal-polar face.", "method": "Plane-wave PAW DFT in VASP 6.6.1 at 520 eV, with 5 irreducible k-points, Gaussian smearing of 0.15 eV and no spin. For each face the learned potential PET-MAD proposed structures, from a basin-hopping search of the registry and the outermost atoms' places, at one orientation of the electrode. Where it found several low ones, they were ranked by three DFT steps each, in a film of 6 cation planes whose middle was held as in the bulk. The whole stack's atoms and its third cell vector were then relaxed in r²SCAN+rVV10, with PET-MAD proposing the steps. Every other method is a single point on that structure. A barrier is the distance from the Fermi level to the film's band edge, extrapolated to its outermost cations along the straight line of the electrostatic potential at its middle's atoms, whose slope is the field. In a polar (001) fluorite that line is fitted with a tail from each face, which falls to 31% a plane, so its field is the one that the middle would have without the faces' distortions. r²SCAN+rVV10's edges are those of a crystal that repeats the film's middle, on a Γ-centred mesh and without spin–orbit coupling. Each other method's edges are those, moved by its difference from r²SCAN+rVV10 in the bulk. r²SCAN+rVV10, PBEsol, LDA and RPBE, whose gaps are too small, are each self-consistent in the whole stack. The values with HSE06's edges keep r²SCAN+rVV10's potential and Fermi level in the stack. The polarisation is the Berry phase of the crystal that repeats the middle, and the displacement field adds the electrons' response to the film's field, by PBEsol's optical permittivity. A layer's offset is null where it lacks a fifth or more of the bulk's anions. A contact is a pair within 1.2 times the sum of its covalent radii, and isn't a bond where anions lie between two metals.", "known_errors": "These ideal interfaces miss our marks against measured ones, which are rough, oxidised and full of defects. Our 52 barriers with HSE06's edges are a mean of 0.6 eV (28%) off, counting three that we couldn't calculate as wholly wrong, and their changes between electrodes 0.47 eV (94%), with 71% of signs right. In GaN the Fermi level always came out too near the valence band, by up to 1.2 eV. In our own tests, HSE06 in the whole stack differed from its edges alone by a mean of 0.15 eV, and by up to 0.7 (25%). An electrode twice as thick moved two stacks' barriers by up to 0.07 eV (3%), and Quantum ESPRESSO matched VASP's PBEsol barriers to a mean of 0.01 eV (under 1%). The barriers' changes on switching also miss our mark. Eight are a mean of 0.7 eV (130%) from measured ones, which is worse than guessing no change. SrRuO₃'s screening length on BaTiO₃ is 2.1 and 3.4 times two measured ones. An electrode twice as thick moved two stacks' changes by 0.05 eV (14 and 10%). Faces of nearly the same energy can have very different barriers, and the search can miss a lower one. Between HfO₂, Hf₀.₅Zr₀.₅O₂ and ZrO₂ on one electrode, beyond the usual shift between those films, 30% of the barriers differed by over 0.25 eV (14% of their mean), and the worst by 2.5 eV, which can reverse the change on switching. So such a difference may come from the face that was found, and not from the film or electrode.", "numerical_checks": "The relaxation took 4 DFT points, and left a largest force of 0.022 eV/Å. A single point with spin ended with no moment over 0.05 µB. A finer k-mesh moves PBEsol's barriers by up to 0.054 eV (1.8% of its gap), and the voltage across the film from 0.862 to 0.800 V (by 7%).", "doubts": ["The electrode is strained by up to 5.3%.", "Some of these results are doubtful; see the notes after them."], "the_film's_bulk": {"lattice": "stress-free", "atoms_in_its_cell": 12, "that_cell's_r²SCAN+rVV10_edges_A": [5.725, 5.725, 5.174], "angles_deg": [90.0, 90.0, 120.0], "gaps_eV": {"r²SCAN+rVV10": 3.49, "PBEsol": 3.05, "LDA": 3.09, "RPBE": 3.19, "HSE06": 4.32}, "the_polar_phase's_r²SCAN+rVV10_polarisation_across_the_film_uC_per_cm2": 114.9, "its_PBEsol_optical_permittivity": 6.32}, "the_electrodes": {"crystal": "AlB₂-type TiB₂", "face": "B-ended TiB₂(0001)", "r²SCAN+rVV10_bulk_a_b_c_A": [3.023, 3.023, 3.215], "principal_strains_to_fit_the_film_percent": [-5.3, -5.3], "atomic_planes": 7, "atoms_in_its_first_plane": {"B": 8}}, "on_switching": {"about": "The downward state is the upward one inverted. Each polarity has its own lowest interfaces, so these include any change in their bonding or registry, which a real electrode may not follow. The effective screening length is ε₀ times the barrier's change over the displacement field's, and is negative where that bonding outweighs the imperfect screening.", "either_electrode": {"electron_barrier_with_the_polarisation_pointing_away_less_towards_it_eV": {"r²SCAN+rVV10": -0.94, "PBEsol": -0.86, "LDA": -0.85, "RPBE": -0.88, "the_methods_agree_in_sign": "yes", "PBEsol_on_a_finer_k-mesh": -0.8}, "r²SCAN+rVV10_effective_screening_length_A": -0.034}}, "polarised_upwards": {"outcome": "It stays polar, with 103% of the bulk's polarisation across its middle.", "between_the_outermost_cation_planes_A": 18.25, "barriers_at_the_bottom_and_top_eV": {"HSE06's edges on r²SCAN+rVV10's line-up": {"for_electrons": [2.01, 2.95], "for_holes": [2.29, 1.35]}, "r²SCAN+rVV10": {"for_electrons": [1.68, 2.62], "for_holes": [1.79, 0.85]}, "PBEsol": {"for_electrons": [1.42, 2.28], "for_holes": [1.61, 0.74]}, "LDA": {"for_electrons": [1.47, 2.32], "for_holes": [1.6, 0.75]}, "RPBE": {"for_electrons": [1.53, 2.41], "for_holes": [1.63, 0.76]}, "PBEsol_on_a_finer_k-mesh": {"for_electrons": [1.47, 2.27], "for_holes": [1.55, 0.75]}}, "upward_field_in_the_film_MV_per_cm": {"r²SCAN+rVV10": 5.1, "PBEsol": 4.7, "LDA": 4.7, "RPBE": 4.8}, "r²SCAN+rVV10_in_the_middle": {"upward_polarisation_of_its_structure_at_no_field_uC_per_cm2": 119.0, "upward_displacement_field_uC_per_cm2": 121.8, "strain_across_the_film_percent": 0.5}, "r²SCAN+rVV10_cation_planes_from_the_bottom": {"height_A": [0.0, 2.58, 5.2, 7.81, 10.4, 12.99, 15.58, 18.25], "cations'_offset_above_their_layer's_anions_A": [1.27, 0.59, 0.61, 0.61, 0.6, 0.6, 0.6, 0.67], "that_offset_in_the_bulk_A": [0.58, 0.58, 0.58, 0.58, 0.58, 0.58, 0.58, 0.58], "states_at_the_Fermi_level_per_eV_and_cation": [0.043, 0.004, 0.00045, 0.00013, 0.00066, 0.003, 0.019, 0.056], "cations'_mean_Bader_charge_e": [1.3, 1.7, 1.69, 1.69, 1.69, 1.69, 1.7, 1.61]}, "r²SCAN+rVV10_interfaces": {"bottom": {"outermost_cations_to_the_electrode's_first_plane_A": 2.5, "that_plane's_buckling_A": 1.09, "outermost_non-metals'_heights_beyond_those_cations_A": {"N": [0.26, 0.67, 2.88]}, "contacts_from_the_film_to_the_electrode": [{"pair": "N–B", "per_nm2": 17.6, "shortest_and_mean_A": [1.44, 1.57]}, {"pair": "N–Ti", "per_nm2": 10.6, "shortest_and_mean_A": [2.22, 2.24]}, {"pair": "Sc–B", "per_nm2": 17.6, "shortest_and_mean_A": [2.53, 2.74]}], "this_face_has_reacted": "The electrode took 1 of the film's N in each cell, against 3 of its cations in a plane.", "Bader_charge_of_the_electrode's_nearer_half_e_per_nm2": 10.54, "outermost_non-metals'_mean_Bader_charges_e": {"N": -1.93}, "search": "PET-MAD relaxed 192 structures, and DFT tried 2. In J/m² over the chosen one they had 0.11, 0.00 in r²SCAN+rVV10, roughly, and -0.05, 0.00 on PET-MAD."}, "top": {"outermost_cations_to_the_electrode's_first_plane_A": 2.21, "that_plane's_buckling_A": 0.03, "outermost_non-metals'_heights_beyond_those_cations_A": {"N": [-0.67, -0.67, -0.66]}, "contacts_from_the_film_to_the_electrode": [{"pair": "Ga–B", "per_nm2": 7.0, "shortest_and_mean_A": [2.27, 2.27]}, {"pair": "Sc–B", "per_nm2": 21.1, "shortest_and_mean_A": [2.64, 2.65]}, {"pair": "Sc–Ti", "per_nm2": 3.5, "shortest_and_mean_A": [3.71, 3.71]}], "Bader_charge_of_the_electrode's_nearer_half_e_per_nm2": -4.02, "outermost_non-metals'_mean_Bader_charges_e": {"N": -1.64}, "search": "Of 192 structures relaxed on PET-MAD, no other was distinct and low enough to try in DFT."}}, "r²SCAN+rVV10_structure": {"formula": "N24Sc8Ga16B32Ti12", "cell_A": [[5.725, 0.0, 0.0], [-2.862, 4.958, 0.0], [1.154, 2.219, 33.005]], "only_these_atoms_are_printed": "those from 0.7 Å inside the outermost cations' planes to 3.7 Å outside", "atoms_x_y_z_A": "N 3.63 1.06 -2.88; B -0.71 3.54 -2.77; B -2.18 4.29 -2.74; B 2.24 1.81 -2.67; B 0.73 4.44 -2.65; B 0.76 0.99 -2.65; B 2.12 3.50 -2.60; B -0.79 1.84 -2.20; B -0.99 4.87 -1.68; N 4.67 1.82 -0.67; N -0.78 4.93 -0.26; Sc 2.66 4.87 -0.23; Ga 2.75 1.84 0.08; Ga 0.19 3.13 0.15; N 0.01 3.19 17.57; N 2.87 1.69 17.57; N 2.74 4.92 17.58; Ga 4.73 1.62 18.17; Ga 1.87 3.27 18.17; Sc -0.99 4.92 18.39; B 1.88 3.26 20.44; B 4.74 1.61 20.45; B -0.99 3.26 20.46; B 0.45 4.09 20.46; B 1.88 1.60 20.46; B 3.31 0.77 20.46; B 3.32 4.08 20.47; B 0.46 0.78 20.47"}}, "notes_on_the_results": {"doubts": ["In this stack, the bottom electrode's plane 1, counted from the film, rearranged, with atoms 0.8 Å (rms) from its crystal's sites.", "In this stack, the bottom face reacted in the search and isn't abrupt, as the electrode took 1 of the film's N in each cell, against 3 of its cations in a plane."]}, "run_times": ["r²SCAN+rVV10 relaxation of the film's bulk crystal in VASP (12 atoms): 2,626 s on 32 vCPUs (AMD EPYC).", "r²SCAN+rVV10, PBEsol, LDA, RPBE, TASK band edges of the film's bulk crystal in VASP (12 atoms): 239 s on 32 vCPUs (AMD EPYC).", "HSE06 band edges of the film's bulk crystal in VASP (12 atoms): 3,749 s on 32 vCPUs (AMD EPYC).", "r²SCAN+rVV10 Berry phases and PBEsol optical permittivity of the film's bulk crystal in VASP (12 atoms): 886 s on 32 vCPUs (AMD EPYC).", "r²SCAN+rVV10 relaxation of an electrode's bulk crystal in VASP (3 atoms): 195 s on 16 vCPUs (AMD EPYC).", "search for an interface's structure with the learned potential PET-MAD, 2 runs (68 atoms): 292 to 301 s each on 32 vCPUs (AMD EPYC, Intel Xeon).", "first relaxation of a capacitor with the learned potential PET-MAD, 3 runs (80 to 92 atoms): 10 to 19 s each on 8 vCPUs (AMD EPYC).", "r²SCAN+rVV10 relaxation of a capacitor in VASP, with steps from PET-MAD, 3 runs (80 to 92 atoms): 1,217 to 1,894 s each on 32 vCPUs (Intel Xeon).", "r²SCAN+rVV10 single point of a capacitor in VASP, with Bader charges by critic2 (92 atoms): 663 s on 32 vCPUs (AMD EPYC).", "PBEsol, LDA, RPBE single points of a capacitor in VASP (92 atoms): 759 s on 32 vCPUs (AMD EPYC).", "PBEsol single point of a capacitor in VASP (92 atoms): 910 s on 32 vCPUs (AMD EPYC).", "r²SCAN+rVV10 single point of a capacitor with spin in VASP (92 atoms): 1,444 s on 32 vCPUs (AMD EPYC).", "r²SCAN+rVV10 band edges and Berry phase of a crystal that repeats the film's middle in VASP (12 atoms): 83 s on 32 vCPUs (AMD EPYC)."]}